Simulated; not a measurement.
{"formula": "Li2MgSi", "space_group": "P-43m", "property": "Bader charges", "method": {"name": "r²SCAN, with Bader's analysis of the density", "program": "our DFT code", "known_error": "In our tests on over 100 crystals, our DFT code's and VASP's mean charges of an element differed by 0.01 e in the median, and by about 0.3 e at most, in perchlorates, where our DFT code's match a calculation with all the electrons."}, "notes": ["A Bader charge is not an oxidation state: in a salt it's usually smaller, and in an alloy it also counts how the atoms share the space.", "Our own script averages the atoms' charges, and gives any maximum of the density on a bond between two like atoms of a non-metal or metalloid to those atoms.", "The remaining notes are on the crystal's structure and ground state.", "A real form can lie above another if it is made at high pressure or temperature. DFT can also misrank two forms, as r²SCAN puts rutile above anatase, and hcp Co above bcc."], "caution": "The crystal's structure or ground state is in some doubt; see the notes after the results.", "values": {"mean_charges_e": {"Li": 0.85, "Mg": 1.5, "Si": -3.2}, "mean_basin_volumes_Å3": {"Li": 3.8, "Mg": 7.1, "Si": 49.3}}, "structure": {"cell": {"a": 6.348}, "sites": [["Li", "1a", 0, 0, 0], ["Li", "3d", 0.5, 0, 0], ["Li", "4e", 0.227, 0.227, 0.227], ["Mg", "1b", 0.5, 0.5, 0.5], ["Mg", "3c", 0, 0.5, 0.5], ["Si", "4e", 0.7526, 0.7526, 0.7526]], "relaxed_in": "r²SCAN", "starting_structure": "a calculated one from the Materials Project"}, "ground_state": {"method": "r²SCAN", "program": "our DFT code", "energy_above_hull_meV_per_atom": 7, "magnetic_order": "none"}, "notes_on_the_results": {"notes": ["The remaining notes are on the crystal's structure and ground state.", "The crystal lies 7 meV per atom above another structure of this formula, one from our own calculations in space group P6_3mc.", "In r²SCAN, a gap as narrow as this crystal's is often half the real one, or less."]}, "run_times": {"this_property": ["Our DFT code, r²SCAN single point with Bader charges (16 atoms, 256 k-points): 15 s on 4 vCPUs (AMD EPYC)."]}}